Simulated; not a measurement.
{"formula": "Rb2KBiF6", "space_group": "Fm-3m", "property": "refractive index and optical absorption", "method": {"name": "r²SCAN by independent particles, moved to HSE06's gap, without excitons, local fields, phonons or spin–orbit coupling", "program": "dft", "known_error": "In our tests on 54 crystals with direct gaps over 1.2 eV, it missed the refractive index measured below the gap by 3% on average, while Abbe numbers were about a quarter too high, and absorption near the edge was often only half the measured."}, "notes": ["The onsets share the error of HSE06's gap. In our tests on 56 compounds of Tl, Pb or Bi, HSE06 without spin–orbit coupling missed the measured gap by 0.5 eV on average, and was usually too wide.", "The remaining notes are on the crystal's structure and ground state.", "A real form can lie above another if it is made at high pressure or temperature. DFT can also misrank two forms, as r²SCAN puts rutile above anatase, and hcp Co above bcc.", "Without spin–orbit coupling, the gap in r²SCAN of a compound of Pb, Bi or Po can be far wider than the real one, as it is in PbTe and Bi₂Te₃.", "With spin–orbit coupling a gap in r²SCAN is usually too narrow, so it needn't be nearer the real one than the gap without."], "caution": "Some of these results are doubtful; see the notes after them.", "values": {"refractive_index_at_long_wavelengths": 1.5, "electronic_permittivity": 2.25, "refractive_index_at_589_nm": 1.52, "abbe_number": 46, "onset_of_direct_absorption_at_1_per_μm_eV": 6.21, "onset_above_band_gap_eV": 0.07, "onset_of_direct_absorption_at_10_per_μm_eV": 6.24, "direct_absorption_at_589_nm_per_μm": 0, "efficiency_of_an_ideal_solar_cell_0.5_μm_thick_by_direct_absorption_percent": 0.0}, "structure": {"cell": {"a": 9.486}, "sites": [["Rb", "8c", 0.25, 0.25, 0.25], ["K", "4a", 0, 0, 0], ["Bi", "4b", 0.5, 0.5, 0.5], ["F", "24e", 0.2633, 0, 0]], "relaxed_in": "r²SCAN", "starting_structure": "a measured one from the Crystallography Open Database"}, "ground_state": {"method": "r²SCAN", "program": "dft", "energy_above_hull_meV_per_atom": 50, "magnetic_order": "none"}, "notes_on_the_results": {"notes": ["Every transition is moved up by 0.86 eV, which makes the least direct gap 6.21 eV, as in HSE06. The band gap in HSE06 is 6.13 eV, and without phonons nothing is absorbed between the two.", "The transition across r²SCAN's least direct gap, at L, is allowed: its Kane energy 2|p|²/m is 1.61 eV, as a mean over polarisations.", "Up to 13 eV, the mean ε₂, smoothed, has 5 peaks, of which the lowest in energy and the most prominent are 1.9 at 6.4 eV, 3.8 at 7.0 eV, 4.0 at 9.5 eV and 1.3 at 11.5 eV.", "Spin–orbit coupling, which is left out, narrows the least direct gap by 0.79 eV, and may move the onsets by as much.", "The remaining notes are on the crystal's structure and ground state.", "Another structure of this formula, one from Alexandria in space group P2_1/c, lies 43 meV per atom below the crystal."]}, "run_times": {"this_property": ["HSE06 single point with band energies (10 atoms, 3×3×3 k-mesh, bands at 4 k-points): 9 s on 16 vCPUs (Intel Xeon).", "r²SCAN single point with independent-particle optics, 2 runs (10 atoms, 5×5×5 k-mesh): 9 s (1 k-point for the optics, 24 empty bands) and 54 s (41 empty bands) on 4 vCPUs (AMD EPYC).", "Together these used 6.6 vCPU-minutes."]}}